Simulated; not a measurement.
{"material": "amorphous SiO₂/largely crystalline HfO₂ with an oxide layer of 75% Dy and 25% Al", "family": "dipole layers between amorphous silica and largely crystalline hafnia", "design": {"dopant": "Dy", "codopant": "Al", "share": 25}, "added_cations_1e14_per_cm2": {"Al": 1.81, "Dy": 5.44}, "method": "Learned potentials made this structure. NEP89 quenched the two films, and PET-MAD relaxed them, and then, with every mass set to 25 u, melted the middle of the stack at 5000 K, held it at 3200 K for 4.5 ps, cooled it to 1400 K in 9 ps and then to 100 K, and relaxed it. r²SCAN in our DFT code at 500 eV (PAW, Γ point, dipole correction) then relaxed it for up to 12 steps, towards 0.12 eV/Å. Atoms tagged 0 stayed where the potentials put them, and those tagged 2 moved as one body. The undoped stacks' and crystalline oxides' values were calculated beforehand in our DFT code, with the same PAW files. A threshold shift is the vacuum step of a blank, which is the same stack with a layer of HfO₂, less this stack's. The learned potential is poor for open 4f shells, so it melted Y in place of Dy, and only the DFT relaxation tells the two apart. There Dy is trivalent, with its 4f electrons held in the core, so their levels are left out of the gap.", "check_against_measurements": "This method missed its check: for six elements, differences between mean shifts were 0.32 V off, where 0.25 was allowed and predicting no change gives 0.44. That supports a large change's direction, and not its size. The other quantities are unchecked. Measured with Al alone, in other stacks: +40 mV for each 10¹⁴/cm² (Suarez-Segovia et al., IEEE Electron Device Letters), and +0.12 V for 0.56 nm of its oxide (Zheng et al., IEEE Transactions on Electron Devices, 2022). Measured with Dy alone, in other stacks: about −0.25 V from a 1 nm cap, of which an unknown share reached the interface (Van Elshocht et al., Journal of Vacuum Science and Technology B 27, 209, 2009).", "limits": "There is no silicon channel, gate metal or fixed charge, and the layer was put at the interface by hand. The potentials have no explicit long-range electrostatics. PET-MAD's energies favour large dipoles more than r²SCAN's do, so it probably exaggerates differences between layers. The slab's free faces can set its gap. The melt's height is fixed by an assumed volume for each oxide, which the added thickness mostly repeats.", "note": "This is one small glass. Its step scatters from glass to glass by 0.6 to 1.2 V, depending on the layer, so only the mean of many is a prediction. A state's shares are as our DFT code divides it among the atoms, and another division would give other shares.", "caution": "Some of these results are doubtful; see the notes after them.", "zero_of_the_shifts": "The blank only adds HfO₂ to HfO₂, which should shift nothing, yet its vacuum step lies 0.26 ± 0.05 V from that of the stack with no layer, for an unknown cause. So the zero of these shifts is unsure by about that much, and those from the blank were mostly more negative than the measured ones.", "threshold_shift_of_all_cells_V": {"mean": -0.287, "standard_error": 0.082, "cells": 128, "mean_from_the_stack_with_no_layer": -0.023}, "r2SCAN": {"vacuum_step_hafnia_less_silica_eV": -1.76, "slab_gap_eV": 4.205, "highest_filled_state_shares": {"O": 0.94, "Si": 0.04, "Hf": 0.0, "Dy": 0.01, "Al": 0.0}, "lowest_empty_state_shares": {"O": 0.41, "Si": 0.0, "Hf": 0.57, "Dy": 0.02, "Al": 0.0}, "threshold_shift_V": 0.733, "largest_force_left_eV_per_angstrom": 0.107, "dopants": {"Al": {"effective_coordination_number": 3.94, "oxygen_bond_angstrom": 1.755, "share_of_its_oxygens_on_Si": 0.38, "share_of_its_oxygens_on_Hf": 0.5}, "Dy": {"effective_coordination_number": 5.23, "oxygen_bond_angstrom": 2.264, "share_of_its_oxygens_on_Si": 0.3, "share_of_its_oxygens_on_Hf": 0.67}}, "Si_O_Si_bridges": 43, "oxygens_on_one_Si": 10, "O_O_bonds": 0}, "structure_from_the_learned_potentials": {"cell_angstrom": [10.5, 10.5, 29.0], "elements": "O Si O Si O O O O O O Si O Si O O O O Si O Si O O O Si O O Si O O O O Si Si Si O O Si O Si O O O O O O O Si Si Si O Si O Si Si O Si O O O O Si O Si Si O O O O O O Si O O Hf O O O O O O O Hf O O Hf O O Hf Hf Hf Hf O O O O O Hf O O O O O Hf O Hf Hf Hf O Hf O Hf Hf O O O Hf O Hf Hf O O O O Hf O O O O O O Hf O O Hf O O Hf O O Hf Hf O O O Dy O Al O O Al Dy O O Dy Dy Dy O O O Dy O O O O", "tags": "10001100010110110101101110011001111100011100111000100111100001000000010011211212221112221112221121211221212112211211211221221222211222112112221111111111111111111111", "positions_angstrom": [[1.252, 2.723, 10.712], [8.499, 0.38, 6.46], [6.005, 5.307, 8.052], [9.253, 5.872, 6.995], [5.031, 0.889, 12.019], [6.94, 3.457, 9.91], [2.183, 1.842, 8.241], [8.112, 10.235, 7.903], [0.698, 2.908, 6.32], [6.595, 9.284, 11.59], [9.8, 2.844, 7.167], [10.109, 6.174, 10.533], [0.972, 1.708, 9.428], [5.594, 0.103, 7.434], [2.492, 3.044, 13.254], [10.057, 9.997, 12.561], [1.512, 9.627, 7.909], [6.487, 8.074, 10.436], [10.091, 1.973, 8.504], [9.193, 7.273, 9.807], [4.6, 4.508, 10.012], [7.318, 10.379, 5.448], [6.337, 0.804, 9.823], [4.283, 5.691, 11.087], [7.742, 7.091, 10.508], [7.854, 5.862, 6.162], [1.434, 7.113, 6.146], [1.119, 8.395, 11.604], [2.949, 8.62, 9.822], [1.994, 0.681, 5.88], [9.397, 4.352, 7.534], [8.234, 6.065, 14.369], [0.07, 9.616, 11.109], [1.15, 3.185, 12.303], [8.703, 4.592, 14.951], [5.296, 7.078, 10.94], [5.011, 2.874, 6.245], [5.503, 6.865, 5.945], [4.252, 7.87, 5.952], [6.346, 8.814, 9.05], [3.386, 8.274, 12.594], [0.77, 0.295, 10.219], [9.069, 6.907, 8.258], [4.816, 9.271, 5.237], [9.622, 8.808, 10.048], [2.808, 6.317, 10.813], [7.486, 3.145, 11.432], [2.5, 8.381, 8.301], [2.096, 2.129, 6.636], [8.59, 2.023, 6.438], [2.614, 7.884, 11.236], [5.71, 4.23, 5.664], [5.738, 3.947, 8.928], [9.791, 5.303, 11.853], [8.879, 3.993, 11.536], [6.431, 0.486, 11.405], [0.733, 4.762, 12.338], [1.685, 7.072, 7.765], [0.053, 6.23, 6.027], [9.991, 10.393, 6.154], [1.025, 9.971, 6.379], [4.402, 5.477, 12.669], [6.66, 10.376, 8.615], [6.28, 5.552, 6.451], [3.852, 8.416, 7.419], [5.303, 1.534, 5.363], [3.381, 3.003, 6.211], [5.571, 2.79, 7.79], [1.128, 8.597, 5.551], [0.004, 2.447, 13.205], [5.718, 0.02, 5.81], [2.946, 6.941, 5.46], [5.877, 0.629, 17.819], [7.859, 8.058, 17.123], [6.418, 9.205, 21.944], [7.06, 6.154, 17.714], [0.357, 2.906, 15.759], [6.415, 3.958, 21.945], [10.408, 10.453, 18.01], [8.168, 3.632, 23.756], [8.167, 8.883, 23.756], [4.665, 5.072, 22.238], [8.17, 5.605, 20.115], [1.145, 5.124, 20.091], [10.037, 1.142, 19.59], [9.916, 9.206, 21.94], [1.174, 1.19, 23.703], [8.166, 10.321, 22.23], [1.117, 8.854, 17.769], [2.826, 0.9, 19.606], [9.646, 0.974, 16.427], [9.919, 1.232, 21.749], [4.668, 1.19, 23.703], [2.914, 3.959, 21.946], [6.508, 3.245, 18.644], [1.283, 8.279, 15.97], [4.668, 10.32, 22.231], [2.933, 2.637, 16.655], [1.164, 3.63, 23.763], [5.931, 8.776, 16.622], [3.036, 4.929, 17.974], [6.417, 6.482, 21.754], [2.916, 7.736, 23.335], [8.326, 9.96, 16.338], [2.916, 2.483, 23.33], [4.466, 3.544, 17.692], [9.917, 2.486, 23.331], [9.581, 7.914, 18.267], [10.018, 6.316, 19.459], [1.162, 8.883, 23.757], [1.166, 5.07, 22.238], [2.152, 1.873, 14.913], [4.376, 7.457, 19.017], [2.919, 1.236, 21.743], [9.867, 5.091, 17.929], [2.954, 6.126, 19.603], [4.662, 3.63, 23.759], [6.354, 6.48, 19.575], [5.027, 9.226, 18.345], [9.92, 3.955, 21.944], [8.159, 1.193, 23.7], [1.32, 2.238, 19.266], [1.173, 6.442, 23.707], [1.165, 10.322, 22.23], [6.802, 8.392, 19.083], [2.921, 6.486, 21.751], [2.915, 9.21, 21.948], [9.916, 6.482, 21.753], [8.168, 6.442, 23.709], [8.101, 0.607, 19.99], [6.264, 1.508, 19.576], [6.415, 1.232, 21.744], [4.668, 8.88, 23.756], [6.417, 7.734, 23.335], [2.62, 0.225, 13.751], [1.118, 10.372, 20.193], [9.917, 7.738, 23.332], [4.775, 5.204, 20.106], [4.751, 10.445, 20.104], [6.414, 2.485, 23.328], [8.168, 5.072, 22.236], [4.667, 6.439, 23.713], [4.552, 1.72, 14.686], [4.22, 2.332, 19.304], [7.893, 4.148, 17.194], [5.691, 3.957, 16.185], [4.33, 0.398, 13.509], [8.283, 2.006, 15.299], [1.462, 7.409, 19.094], [9.524, 3.078, 14.529], [5.376, 7.697, 13.283], [8.565, 7.208, 15.458], [6.644, 6.124, 14.087], [1.054, 3.734, 17.745], [6.399, 0.374, 15.7], [1.1, 9.204, 13.971], [9.383, 2.331, 18.008], [7.669, 1.505, 11.744], [6.53, 3.606, 12.602], [5.098, 3.874, 14.032], [0.731, 0.422, 15.377], [9.136, 6.254, 13.003], [2.958, 9.926, 18.132], [5.431, 9.682, 14.143]]}, "structure_after_r2SCAN": {"cell_angstrom": [10.5, 10.5, 29.0], "elements": "O Si O Si O O O O O O Si O Si O O O O Si O Si O O O Si O O Si O O O O Si Si Si O O Si O Si O O O O O O O Si Si Si O Si O Si Si O Si O O O O Si O Si Si O O O O O O Si O O Hf O O O O O O O Hf O O Hf O O Hf Hf Hf Hf O O O O O Hf O O O O O Hf O Hf Hf Hf O Hf O Hf Hf O O O Hf O Hf Hf O O O O Hf O O O O O O Hf O O Hf O O Hf O O Hf Hf O O O Dy O Al O O Al Dy O O Dy Dy Dy O O O Dy O O O O", "tags": "10001100010110110101101110011001111100011100111000100111100001000000010011211212221112221112221121211221212112211211211221221222211222112112221111111111111111111111", "positions_angstrom": [[1.296, 2.72, 10.649], [8.499, 0.38, 6.46], [6.005, 5.307, 8.052], [9.253, 5.872, 6.995], [5.341, 1.14, 12.065], [6.949, 3.447, 9.866], [2.183, 1.842, 8.241], [8.112, 10.235, 7.903], [0.698, 2.908, 6.32], [6.762, 9.411, 11.548], [9.8, 2.844, 7.167], [10.214, 6.327, 10.491], [0.976, 1.703, 9.404], [5.594, 0.103, 7.434], [2.337, 2.897, 13.234], [10.146, 9.966, 12.579], [1.512, 9.627, 7.909], [6.513, 8.131, 10.526], [10.091, 1.973, 8.504], [9.183, 7.334, 9.79], [4.655, 4.526, 10.039], [7.318, 10.379, 5.448], [6.311, 0.856, 9.769], [4.349, 5.684, 11.131], [7.743, 7.108, 10.499], [7.854, 5.862, 6.162], [1.434, 7.113, 6.146], [1.121, 8.378, 11.491], [2.995, 8.58, 9.821], [1.994, 0.681, 5.88], [9.397, 4.352, 7.534], [8.236, 5.874, 14.232], [0.068, 9.633, 11.087], [1.082, 3.154, 12.223], [8.7, 4.448, 14.901], [5.336, 7.13, 11.135], [5.011, 2.874, 6.245], [5.503, 6.865, 5.945], [4.252, 7.87, 5.952], [6.309, 8.829, 9.109], [3.272, 8.098, 12.658], [0.785, 0.296, 10.203], [9.069, 6.907, 8.258], [4.816, 9.271, 5.237], [9.563, 8.882, 10.04], [2.872, 6.264, 10.799], [7.757, 3.143, 11.253], [2.5, 8.381, 8.301], [2.096, 2.129, 6.636], [8.59, 2.023, 6.438], [2.605, 7.812, 11.204], [5.71, 4.23, 5.664], [5.738, 3.947, 8.928], [9.886, 5.274, 11.659], [9.103, 4.012, 11.018], [6.628, 0.568, 11.323], [0.807, 4.768, 12.231], [1.685, 7.072, 7.765], [0.053, 6.23, 6.027], [9.991, 10.393, 6.154], [1.025, 9.971, 6.379], [4.442, 5.327, 12.691], [6.66, 10.376, 8.615], [6.28, 5.552, 6.451], [3.852, 8.416, 7.419], [5.303, 1.534, 5.363], [3.381, 3.003, 6.211], [5.571, 2.79, 7.79], [1.128, 8.597, 5.551], [-0.234, 2.52, 12.926], [5.718, 0.02, 5.81], [2.946, 6.941, 5.46], [5.916, 0.299, 17.525], [7.918, 7.878, 16.859], [6.477, 8.841, 21.616], [7.142, 5.924, 17.435], [0.398, 2.678, 15.542], [6.475, 3.594, 21.617], [10.442, 10.179, 17.708], [8.228, 3.268, 23.428], [8.227, 8.519, 23.429], [4.725, 4.708, 21.91], [8.22, 5.294, 19.786], [1.2, 4.82, 19.768], [10.103, 0.819, 19.306], [9.976, 8.842, 21.612], [1.234, 0.826, 23.375], [8.226, 9.957, 21.902], [1.166, 8.594, 17.504], [2.891, 0.629, 19.271], [9.757, 0.771, 16.167], [9.979, 0.868, 21.421], [4.728, 0.826, 23.375], [2.974, 3.595, 21.618], [6.633, 2.886, 18.485], [1.426, 7.988, 15.733], [4.728, 9.956, 21.903], [3.003, 2.32, 16.707], [1.224, 3.266, 23.436], [5.926, 8.441, 16.222], [3.04, 4.715, 17.687], [6.476, 6.118, 21.426], [2.976, 7.372, 23.007], [8.366, 9.781, 16.111], [2.976, 2.119, 23.002], [4.574, 3.369, 17.671], [9.977, 2.122, 23.003], [9.638, 7.667, 17.989], [10.076, 6.059, 19.165], [1.222, 8.519, 23.43], [1.226, 4.706, 21.91], [2.32, 1.701, 14.85], [4.448, 7.181, 18.752], [2.979, 0.872, 21.415], [9.946, 4.851, 17.656], [2.994, 5.886, 19.292], [4.722, 3.266, 23.431], [6.416, 6.247, 19.256], [5.028, 8.93, 17.963], [9.98, 3.591, 21.616], [8.219, 0.829, 23.373], [1.358, 1.952, 19.11], [1.232, 6.078, 23.379], [1.225, 9.958, 21.902], [6.831, 8.163, 18.745], [2.981, 6.122, 21.423], [2.975, 8.846, 21.62], [9.976, 6.118, 21.426], [8.228, 6.078, 23.381], [8.176, 0.213, 19.702], [6.341, 1.126, 19.303], [6.475, 0.868, 21.417], [4.728, 8.516, 23.429], [6.477, 7.37, 23.007], [2.745, 0.156, 13.531], [1.206, 10.022, 19.854], [9.977, 7.374, 23.005], [4.843, 4.838, 19.659], [4.784, 10.079, 19.778], [6.474, 2.121, 23.0], [8.228, 4.708, 21.908], [4.727, 6.075, 23.385], [4.579, 1.677, 14.591], [4.348, 2.022, 19.171], [7.98, 3.881, 17.075], [5.765, 3.722, 16.125], [4.434, 0.427, 13.335], [8.296, 1.842, 15.153], [1.509, 7.152, 18.829], [9.499, 2.967, 14.388], [5.213, 7.538, 13.592], [8.641, 7.092, 15.197], [6.617, 5.918, 14.094], [1.128, 3.471, 17.591], [6.512, 0.27, 15.458], [1.293, 9.055, 13.801], [9.476, 2.068, 17.787], [7.951, 1.504, 11.488], [7.046, 3.602, 12.604], [5.443, 3.781, 13.912], [0.946, 0.21, 15.281], [9.042, 6.014, 12.829], [3.014, 9.651, 17.793], [5.444, 9.64, 13.935]]}, "notes_on_the_results": {"known_limit": "Where our DFT code holds a lanthanide's 4f shell in the core, it uses pslibrary's PAW files with an added f projector. That projector was set by agreement with VASP, so a repeat in VASP isn't wholly independent. "}, "run_times": ["melt and quench of 2 cells with the learned potential PET-MAD, 64 runs (164 atoms): 2,226 to 5,604 s each on 4 vCPUs (AMD EPYC, Intel Xeon).", "r²SCAN relaxation in our DFT code, 128 runs (164 atoms): 126 to 999 s each on 16 vCPUs (AMD EPYC, Intel Xeon).", "HSE06 single point in our DFT code, 4 runs (164 atoms): 630 to 1,630 s each on 16 vCPUs (AMD EPYC, Intel Xeon)."]}